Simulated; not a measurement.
{"formula": "LaCu3S3", "space_group": "R-3", "property": "elastic stiffness", "method": {"name": "r²SCAN, from the stresses under strains of about 1% with the atoms relaxed, at 0 K", "program": "dft", "known_error": "In our tests of r²SCAN on semiconductors and insulators without moments, the bulk modulus was typically 6% from the measured one (167 crystals), and the shear modulus 4%, mostly too high (57)."}, "notes": ["The constants are the independent ones, in Voigt's notation, with x along a and y in the plane of a and b.", "The first three moduli are a polycrystal's, as Hill's means of Reuss's and Voigt's bounds, and they give the sound speeds and the Debye temperature. The hydrostatic bulk modulus is a single crystal's, in the limit of zero pressure. The minimum conductivity is Cahill's estimate of what vibrations alone would carry in the same solid fully disordered, at high temperature, and isn't the crystal's.", "An elastically stable crystal can still have unstable vibrations.", "The remaining notes are on the crystal's structure and ground state.", "r²SCAN puts Cu's and Ag's filled d levels too high, so such a compound's gap is typically 0.6 to 1.1 eV too narrow, and can close."], "structure": {"cell": {"a": 6.753, "c": 20.017}, "sites": [["La", "6c", 0, 0, 0.1665], ["Cu", "18f", -0.0002, 0.3397, 0.6244], ["S", "18f", 0.0004, 0.3307, 0.4106]], "relaxed_in": "r²SCAN", "starting_structure": "a calculated one, made by putting other elements into a structure from the Materials Project or the Crystallography Open Database and relaxing it with the learned potential PET-OMat"}, "values": {"bulk_modulus_GPa": 78.9, "shear_modulus_GPa": 32.9, "young_modulus_GPa": 86.7, "poisson_ratio": 0.32, "elastically_stable": true, "elastic_constants_GPa": {"C11": 132, "C12": 50.9, "C13": 48.7, "C33": 150, "C44": 24.2, "C14": 0.8, "C15": -9.3}, "density_g_per_cm3": 5.37, "hydrostatic_bulk_modulus_GPa": 78.8, "bulk_modulus_bounds_GPa": [78.8, 79.0], "shear_modulus_bounds_GPa": [30.3, 35.6], "universal_anisotropy_index": 0.88, "bulk_over_shear_modulus": 2.4, "young_moduli_along_x_y_z_GPa": [99.6, 99.6, 124], "linear_compressibilities_along_x_y_z_per_TPa": [4.45, 4.45, 3.78], "longitudinal_sound_speed_km_per_s": 4.78, "transverse_sound_speed_km_per_s": 2.48, "mean_sound_speed_km_per_s": 2.77, "debye_temperature_K": 310, "minimum_lattice_thermal_conductivity_W_per_m_K": 0.77}, "ground_state": {"method": "r²SCAN", "program": "dft", "energy_above_hull_meV_per_atom": 38, "magnetic_order": "none"}, "run_times": {"this_property": ["r²SCAN relaxation in a fixed cell for the elastic constants, 2 runs (14 atoms, 81 k-points): 13 s (4 steps) and 42 s (5 steps) on 16 vCPUs (AMD EPYC).", "r²SCAN relaxation in a fixed cell for the elastic constants, 2 runs (14 atoms, 81 k-points, 4 steps): 4 s each on one H100 GPU.", "r²SCAN relaxation in a fixed cell for the elastic constants (14 atoms, 81 k-points, 2 steps): 24 s on 4 vCPUs (Intel Xeon Platinum 8488C).", "Together these used 16 vCPU-minutes and 7 s of an H100."]}}